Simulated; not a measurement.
{"formula": "Y2GeBr2", "space_group": "R-3m", "property": "effective masses", "method": {"name": "r²SCAN+rVV10 without spin–orbit coupling or phonons, as the bare bands' conductivity masses, averaged over each edge's carriers at 300 K", "program": "The DFT code and BoltzTraP2 26.3.1", "known_error": "In our tests against HSE06 with spin–orbit coupling, r²SCAN's mean masses were 8% off for the electrons of 12 semiconductors and 13% off for the holes of nine, which were mostly too light."}, "notes": ["A carrier's mass is the harmonic mean over directions.", "The distance to the next band is the least at one k-point, among the states within 0.1 eV of the edge.", "Spin–orbit coupling splits a degenerate valence top, and can make the holes' density-of-states mass lighter.", "Values are capped at 50 mₑ. A heavier mass is only rough, and the interpolation's noise can make it far too light.", "Coordinates of k are in the reciprocal axes of the conventional cell."], "caution": "The crystal's structure or ground state is in some doubt; see the notes after the results.", "structure": {"cell": {"a": 4.116, "c": 29.314}, "sites": [["Y", "6c", 0, 0, 0.3876], ["Ge", "3a", 0, 0, 0], ["Br", "6c", 0, 0, 0.2194]], "relaxed_in": "r²SCAN+rVV10", "starting_structure": "a calculated one, made by putting other elements into a structure from the Materials Project or the Crystallography Open Database and relaxing it with the learned potential PET-OMat"}, "values": {"electron_mass_mₑ": 0.38, "electron_masses_by_direction_mₑ": {"in the ab plane": 0.25, "along c": "over 50"}, "electron_density_of_states_mass_mₑ": 2.6, "effective_density_of_conduction_states_at_300_K_per_cm3": 1.1e+20, "conduction_bottom_at": "zone-boundary point k = (0, 0.5, 1)", "distance_to_the_next_conduction_band_eV": 2.21, "hole_mass_mₑ": 1.1, "hole_masses_by_direction_mₑ": {"in the ab plane": 0.73, "along c": 17}, "hole_density_of_states_mass_mₑ": 2.4, "effective_density_of_valence_states_at_300_K_per_cm3": 9.5e+19, "valence_top_at": "Γ", "distance_to_the_next_valence_band_eV": 0.0}, "ground_state": {"method": "r²SCAN+rVV10", "program": "dft", "energy_above_hull_meV_per_atom": 0, "magnetic_order": "none"}, "notes_on_the_results": {"notes": ["Electrons, whose edge lies at the zone-boundary point k = (0, 0.5, 1): 0.25 mₑ in the ab plane and 190 along c, with a harmonic mean of 0.38. Their density-of-states mass, with all bands and valleys, is 2.64 mₑ. At the edge's own wavevector, the next band lies 2.51 eV higher. Among the states within 0.1 eV of the edge, that vertical distance falls to about 2.21 eV.", "Two bands meet at the valence top, to within 5 meV.", "The remaining notes are on the crystal's structure and ground state.", "In r²SCAN+rVV10, a gap as narrow as this crystal's is often half the real one, or less."]}, "run_times": {"this_property": ["r²SCAN+rVV10 single point with band energies, 2 runs (5 atoms, 200 k-points): 3 s (bands at 1 k-point) and 5 s (bands at 49 k-points) on 4 vCPUs (AMD EPYC).", "r²SCAN+rVV10 single point with band energies, 5 runs (5 atoms, 200 k-points): from 4 s (bands at 205 k-points) to 7 s (bands at 320 k-points) on 16 vCPUs (AMD EPYC), summing to 32 s.", "BoltzTraP2, band interpolation and Boltzmann transport (5 atoms, 3 bands, 714 irreducible k-points): 33 s on 4 vCPUs (Intel Xeon).", "Together these used 11 vCPU-minutes."]}}